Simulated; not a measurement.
{"formula": "La8Ge3SbTe4", "space_group": "R-3m", "property": "Mössbauer parameters", "of": {"nucleus": "121Sb"}, "method": {"name": "r²SCAN+rVV10", "program": "dft", "known_error": "In our tests its isomer shifts missed 16 measured ones by 0.5 mm/s on average, and its quadrupole couplings missed 83 measured ones of various elements, three of them Sb's, by 10% in the median."}, "notes": ["The parameters are for atoms at rest. Velocities are for the γ ray of 37.13 keV. The coupling is eQVzz, for the ground level's tabulated quadrupole moment Q of −543 mb (Stone, IAEA, INDC(NDS)-0833, 2021).", "The isomer shift is against InSb, from the density at the nucleus by a straight line that is fitted to the measured shifts of 16 sites. In our tests that line put InSb itself at +0.47 mm/s, and not at zero. How well it ranks similar crystals hasn't been tested.", "Spin–orbit coupling is left out, which can move the gradients at and beside Sb and Te. In our tests it moved some heavy elements' by next to nothing, and Bi's in Bi₂Se₃ by over half."], "values": {"sites": {"Sb": {"isomer_shift_mm_per_s": 1.13, "quadrupole_coupling_mm_per_s": -1.03, "Vzz_1e21_V_per_m2": 2.34, "asymmetry": 0, "Vzz_axis": "along c"}}}, "structure": {"cell": {"a": 9.033, "c": 22.419}, "sites": [["La", "6c", 0, 0, 0.2416], ["La", "18h", 0.1619, 0.8381, 0.0904], ["Ge", "9d", 0.5, 0, 0.5], ["Sb", "3b", 0, 0, 0.5], ["Te", "3a", 0, 0, 0], ["Te", "9e", 0.5, 0, 0]], "relaxed_in": "r²SCAN+rVV10", "starting_structure": "a calculated one from the Alexandria database"}, "ground_state": {"method": "r²SCAN+rVV10", "program": "dft", "energy_above_hull_meV_per_atom": 0, "magnetic_order": "none"}, "notes_on_the_results": {"notes": ["By Löwdin's projections, Sb's valence shell holds 1.51 s and 3.89 p electrons, of which the p orbital along the axis of Vzz holds 1.31 electrons, and the two across it 1.29 each on average. These counts move charge from anions to cations, so they compare only between sites with like neighbours, and to about 0.03 electron. In our tests an imbalance of under 0.2 electron followed the gradient poorly. In a few test crystals an s electron was worth about −19 mm/s of shift, and a p electron +1."]}, "run_times": {"this_property": ["r²SCAN+rVV10 single point with electric field gradients, 2 runs (16 atoms): 22 s (6×6×6 k-mesh) and 24 s (7×7×7 k-mesh) on 16 vCPUs (AMD EPYC).", "r²SCAN+rVV10 single point (16 atoms, 432 k-points): 40 s on 16 vCPUs (AMD EPYC).", "Together these used 23 vCPU-minutes."]}}